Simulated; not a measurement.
{"material": "YGa₂ on GaN(10-10)", "family": "contacts to nitride semiconductors", "design": {"semiconductor": "GaN", "face": "(10-10)", "contact": "YGa2"}, "name": "YGa₂ on GaN(10-10)", "semiconductor": "GaN", "semiconductor_face": "(10-10)", "contact": "YGa2", "contact_structure": "relaxed from COD 1523117", "contact_space_group": "P6/mmm", "spin": "none, so any magnetic order is left out", "terminating_element": null, "segregated_element": null, "method": "Periodic cells of alternating semiconductor and contact, each with two interfaces and its own orientation of the contact, which takes the strain. The learned potential PET-MAD chose each cell's endings and arrangement. Our DFT code then relaxed all but the semiconductor's middle in r²SCAN (PAW, 480 eV). A barrier joins r²SCAN's Fermi level to the bulk's HSE06 band edges through the electrostatic potential in that middle, with spin–orbit coupling in the valence edge. It and the interface energy are means of the cell's two interfaces. The interface energy is against the bulk semiconductor and the strained contact, whose strain energy is the learned potential's, at the chemical potentials given, which are in the middle of any range that is left free, and against the pure element for any added atoms. That with no reservoir has each cell at the potentials that favour it least, of those that the two crystals allow. A relaxation has settled once its forces are under 0.12 eV/Å and the next step promises under 0.03 eV, or once they are under 0.35 eV/Å and two steps have gained under 0.03 eV.", "check_against_measurements": {"summary": "This method failed its comparison with measurements on such contacts. Against published electron barriers of 13 contacts on GaN and AlN, it was 1.16 eV off (root mean square), though studies of n-type and p-type layers differ by more than that among themselves. Within one study, the difference between two contacts was 1.00 eV off, which is worse than the 0.42 eV of predicting none. AlGaN₂, BN, most compounds and interface energies are unchecked. That comparison came before the search was made to favour stoichiometric faces, and a rerun of most of its cases was still worse than predicting none. The calculated gaps of GaN and AlN are 3.15 and 5.61 eV, against a measured 3.43 (Liu et al., MRS Proceedings) and 6.02 (Physical Review B 82, 075208, 2010). So these values are this method's, and aren't known to be a real contact's.", "properties": {}}, "notes": ["with one cell, the barrier is that of the arrangement found, and another search could give a different one", "every interface is clean and at 0 K; the search lets the outer 3 to 4 Å of each crystal mix, which for a reactive metal can take up most or all of the contact, as that may be only 11 Å thick", "the search is short and can miss the lowest arrangement, and the barriers have no image lowering or band bending", "the k-mesh is shifted to leave out the zone's centre, so states at a band's very edge aren't sampled; a negative barrier means that the Fermi level lies in the band, and its size is rough", "VASP supplied the band edges' small steps from the k-mesh to the true extrema, and the spin–orbit shift", "in choosing the cells, any more or less N than a stoichiometric face has was priced at whichever end of the semiconductor's range of chemical potentials favours it least"], "electron_barrier_eV": 0.78, "hole_barrier_eV": 2.37, "hse06_band_gap_eV": 3.15, "interface_energy_J_per_m2": 1.04, "interface_energy_with_no_reservoir_J_per_m2": 1.18, "values_are": "means over the cells", "cells_without_a_result": 0, "barrier_standard_error_eV": 0.27, "barrier_standard_error_is": "from the 0.27 eV by which such a contact's cells usually scatter", "chemical_potentials_against_the_elements_eV": {"Ga": -0.59, "N": -0.72, "Y": -1.18}, "cells": [{"contact_face": "(10-11)", "contact_strains_percent": [1.8, -5.5], "area_angstrom2": 66.2, "formula": "Ga93N63Y16", "electron_barrier_eV": 0.78, "hole_barrier_eV": 2.37, "interface_energy_J_per_m2": 1.04, "rough_electron_barriers_at_the_semiconductors_upper_and_lower_faces_from_the_field_in_its_middle_eV": [0.85, 0.72], "k_mesh": [4, 4, 1], "largest_force_eV_per_angstrom": 0.057, "relaxation_settled": true, "thickest_mixed_layer_angstrom": 0.0, "contact_atoms": 46, "contact_atoms_over_3.6_angstrom_from_the_semiconductors": 31, "structure_from_the_learned_potential": {"lattice_angstrom": [[6.377, 5.194, 0.0], [-6.377, 5.194, 0.0], [-1.574, 3.981, 36.331]], "species": ["Y", "Y", "Y", "Ga", "Ga", "Ga", "Ga", "Ga", "Ga", "Ga", "Ga", "Ga", "Y", "Y", "Y", "Ga", "Ga", "N", "N", "N", "N", "Ga", "Ga", "N", "N", "N", "Ga", "Ga", "Ga", "N", "Ga", "Ga", "Ga", "Ga", "N", "N", "N", "Ga", "N", "N", "N", "N", "N", "Ga", "Ga", "Ga", "Ga", "Ga", "N", "Ga", "N", "Ga", "N", "Ga", "N", "Ga", "N", "Ga", "N", "Ga", "N", "Ga", "N", "Ga", "N", "Ga", "N", "Ga", "N", "Ga", "N", "Ga", "N", "Ga", "N", "Ga", "N", "Ga", "N", "Ga", "N", "Ga", "N", "Ga", "N", "Ga", "N", "Ga", "N", "Ga", "N", "Ga", "N", "Ga", "N", "Ga", "N", "Ga", "N", "Ga", "N", "Ga", "N", "Ga", "N", "Ga", "N", "Ga", "N", "Ga", "N", "Ga", "Ga", "Ga", "N", "N", "Ga", "N", "N", "N", "N", "Ga", "Ga", "Ga", "Ga", "N", "N", "Ga", "N", "N", "Ga", "N", "N", "Ga", "Ga", "Ga", "Ga", "N", "N", "Ga", "N", "Y", "Y", "Y", "Y", "Ga", "Ga", "Ga", "Ga", "Ga", "Ga", "Ga", "Ga", "Ga", "Ga", "Ga", "Ga", "Y", "Y", "Y", "Ga", "Ga", "Ga", "Y", "Y", "Y", "Ga", "Ga", "Ga", "Ga", "Ga", "Ga"], "cartesian_positions_angstrom": [[1.029, 4.488, -15.577], [5.334, 4.487, -15.578], [-3.195, 4.49, -15.524], [-3.196, 7.64, -14.785], [-1.097, 2.44, -14.592], [1.086, 7.634, -14.592], [3.183, 4.761, -13.67], [-1.057, 4.845, -13.524], [-5.328, 4.846, -13.53], [1.134, 5.808, -12.636], [5.237, 5.805, -12.639], [-3.195, 5.824, -12.505], [1.126, 2.785, -12.265], [-1.133, 7.979, -12.267], [-3.19, 2.816, -11.908], [4.808, 5.191, -10.169], [1.57, 5.19, -10.17], [1.668, 8.408, -10.145], [-1.669, 3.213, -10.146], [1.566, 3.222, -10.133], [-1.567, 8.416, -10.134], [-1.645, 5.138, -10.042], [-4.731, 5.141, -10.047], [3.188, 5.814, -9.245], [0.027, 0.633, -9.232], [-0.026, 5.827, -9.233], [-3.188, 7.805, -9.236], [-0.04, 2.595, -9.214], [0.04, 7.79, -9.215], [-3.188, 5.849, -9.128], [3.187, 7.763, -9.051], [3.188, 5.165, -7.358], [0.005, 10.375, -7.352], [-0.005, 5.182, -7.352], [3.188, 3.224, -7.386], [0.014, 8.42, -7.38], [-0.015, 3.226, -7.38], [-3.188, 5.201, -7.287], [-3.189, 3.242, -7.287], [4.782, 5.825, -6.46], [1.594, 5.825, -6.46], [-1.582, 5.836, -6.43], [-4.796, 5.836, -6.43], [1.593, 2.599, -6.448], [-1.593, 7.793, -6.448], [1.578, 7.78, -6.408], [-1.578, 2.586, -6.408], [1.595, 5.19, -4.594], [1.593, 3.237, -4.614], [-1.59, 5.196, -4.582], [-1.591, 3.24, -4.594], [4.783, 5.191, -4.594], [-1.594, 8.431, -4.614], [-4.786, 5.196, -4.582], [1.59, 8.433, -4.594], [0.0, 2.599, -3.682], [0.0, 0.642, -3.682], [-3.188, 2.599, -3.682], [3.188, 5.836, -3.682], [3.188, 2.599, -3.682], [-3.188, 5.836, -3.682], [0.0, 7.792, -3.682], [0.0, 5.836, -3.682], [3.188, 5.196, -1.841], [3.188, 3.239, -1.841], [0.0, 5.196, -1.841], [0.0, 3.239, -1.841], [0.0, 0.002, -1.841], [0.0, 8.433, -1.841], [-3.188, 5.196, -1.841], [-3.188, 3.239, -1.841], [1.594, 2.599, -0.92], [-4.783, 5.836, -0.92], [-1.594, 2.599, -0.92], [4.783, 5.836, -0.92], [-1.594, 7.792, -0.92], [-1.594, 5.836, -0.92], [1.594, 7.792, -0.92], [1.594, 5.836, -0.92], [4.783, 5.196, 0.92], [-1.594, 8.433, 0.92], [1.594, 5.196, 0.92], [1.594, 3.239, 0.92], [-4.783, 5.196, 0.92], [1.594, 8.433, 0.92], [-1.594, 5.196, 0.92], [-1.594, 3.239, 0.92], [3.188, 2.599, 1.841], [-3.188, 5.836, 1.841], [0.0, 2.599, 1.841], [0.0, 0.642, 1.841], [0.0, 7.792, 1.841], [0.0, 5.836, 1.841], [-3.188, 2.599, 1.841], [3.188, 5.836, 1.841], [0.0, 0.002, 3.682], [0.0, 8.433, 3.682], [3.188, 5.196, 3.682], [3.188, 3.239, 3.682], [-3.188, 5.196, 3.682], [-3.188, 3.239, 3.682], [0.0, 5.196, 3.682], [0.0, 3.239, 3.682], [-1.59, 7.791, 4.584], [-1.598, 5.835, 4.61], [1.595, 2.593, 4.583], [-4.783, 5.831, 4.623], [1.595, 7.803, 4.598], [1.594, 5.845, 4.588], [-1.598, 2.597, 4.585], [4.786, 5.836, 4.609], [1.594, 5.197, 6.399], [4.795, 5.194, 6.441], [-1.606, 5.194, 6.443], [-1.586, 8.433, 6.425], [-1.602, 3.239, 6.425], [-4.782, 5.204, 6.468], [1.594, 3.235, 6.43], [1.594, 8.446, 6.457], [3.178, 5.866, 7.318], [0.01, 5.865, 7.321], [-3.18, 7.774, 7.314], [-0.007, 2.581, 7.314], [3.191, 7.817, 7.35], [-0.002, 7.817, 7.351], [-3.186, 5.816, 7.425], [-0.003, 0.623, 7.425], [3.126, 5.231, 9.12], [3.283, 3.293, 9.1], [-0.092, 3.293, 9.102], [0.072, 5.233, 9.126], [-3.206, 3.223, 9.264], [0.017, 8.42, 9.264], [-3.19, 5.195, 9.292], [0.002, 10.39, 9.293], [-1.613, 7.775, 10.07], [-1.574, 2.584, 10.073], [-1.503, 5.821, 10.134], [4.691, 5.823, 10.136], [1.593, 7.652, 10.141], [-4.782, 5.766, 10.29], [1.596, 2.863, 10.439], [-0.669, 5.62, 12.202], [3.863, 5.619, 12.208], [-4.779, 5.47, 12.474], [-0.547, 2.599, 12.679], [-2.629, 7.796, 12.681], [1.598, 7.687, 12.732], [1.6, 3.665, 13.513], [-2.654, 3.533, 13.678], [-0.523, 8.731, 13.678], [1.6, 5.934, 14.737], [-2.637, 5.909, 14.781], [-0.538, 0.715, 14.785], [3.728, 6.887, 15.732], [1.602, 1.71, 15.671], [-0.525, 6.887, 15.732], [-0.504, 3.878, 15.652], [3.707, 3.878, 15.653], [1.602, 9.046, 15.684], [1.605, 3.045, 17.819], [-0.522, 8.253, 17.824], [-2.647, 3.059, 17.825], [-2.643, 6.167, 18.204], [1.606, 6.17, 18.208], [-0.523, 0.973, 18.202], [3.726, 4.091, 18.597], [1.605, 9.294, 18.603], [-0.516, 4.091, 18.594], [-4.768, 5.461, 20.699], [-0.541, 5.458, 20.696], [3.757, 5.457, 20.701]]}, "structure_relaxed_in_r2scan": {"lattice_angstrom": [[6.377, 5.194, 0.0], [-6.377, 5.194, 0.0], [-1.585, 3.891, 36.284]], "species": ["Y", "Y", "Y", "Ga", "Ga", "Ga", "Ga", "Ga", "Ga", "Ga", "Ga", "Ga", "Y", "Y", "Y", "Ga", "Ga", "N", "N", "N", "N", "Ga", "Ga", "N", "N", "N", "Ga", "Ga", "Ga", "N", "Ga", "Ga", "Ga", "Ga", "N", "N", "N", "Ga", "N", "N", "N", "N", "N", "Ga", "Ga", "Ga", "Ga", "Ga", "N", "Ga", "N", "Ga", "N", "Ga", "N", "Ga", "N", "Ga", "N", "Ga", "N", "Ga", "N", "Ga", "N", "Ga", "N", "Ga", "N", "Ga", "N", "Ga", "N", "Ga", "N", "Ga", "N", "Ga", "N", "Ga", "N", "Ga", "N", "Ga", "N", "Ga", "N", "Ga", "N", "Ga", "N", "Ga", "N", "Ga", "N", "Ga", "N", "Ga", "N", "Ga", "N", "Ga", "N", "Ga", "N", "Ga", "N", "Ga", "N", "Ga", "N", "Ga", "Ga", "Ga", "N", "N", "Ga", "N", "N", "N", "N", "Ga", "Ga", "Ga", "Ga", "N", "N", "Ga", "N", "N", "Ga", "N", "N", "Ga", "Ga", "Ga", "Ga", "N", "N", "Ga", "N", "Y", "Y", "Y", "Y", "Ga", "Ga", "Ga", "Ga", "Ga", "Ga", "Ga", "Ga", "Ga", "Ga", "Ga", "Ga", "Y", "Y", "Y", "Ga", "Ga", "Ga", "Y", "Y", "Y", "Ga", "Ga", "Ga", "Ga", "Ga", "Ga"], "cartesian_positions_angstrom": [[1.03, 4.537, -15.538], [5.337, 4.537, -15.539], [-3.193, 4.559, -15.444], [-3.194, 7.741, -14.78], [-1.111, 2.486, -14.517], [1.102, 7.68, -14.518], [3.184, 4.842, -13.61], [-1.063, 4.896, -13.474], [-5.324, 4.896, -13.477], [1.112, 5.827, -12.603], [5.257, 5.826, -12.604], [-3.194, 5.834, -12.392], [1.139, 2.76, -12.268], [-1.149, 7.953, -12.27], [-3.192, 2.849, -11.899], [4.82, 5.21, -10.189], [1.556, 5.21, -10.189], [1.667, 8.42, -10.111], [-1.666, 3.226, -10.112], [1.564, 3.244, -10.121], [-1.564, 8.437, -10.122], [-1.67, 5.158, -10.083], [-4.706, 5.159, -10.085], [3.188, 5.829, -9.246], [0.04, 0.644, -9.229], [-0.04, 5.838, -9.227], [-3.189, 7.814, -9.241], [-0.037, 2.607, -9.217], [0.037, 7.801, -9.218], [-3.188, 5.868, -9.098], [3.189, 7.78, -9.05], [3.188, 5.175, -7.381], [0.012, 10.385, -7.372], [-0.012, 5.192, -7.371], [3.188, 3.237, -7.371], [0.011, 8.43, -7.364], [-0.011, 3.236, -7.364], [-3.188, 5.214, -7.292], [-3.188, 3.252, -7.268], [4.784, 5.832, -6.461], [1.593, 5.832, -6.461], [-1.58, 5.844, -6.418], [-4.797, 5.844, -6.418], [1.593, 2.605, -6.451], [-1.593, 7.799, -6.451], [1.577, 7.786, -6.412], [-1.578, 2.592, -6.412], [1.594, 5.193, -4.606], [1.594, 3.24, -4.605], [-1.59, 5.197, -4.588], [-1.591, 3.241, -4.585], [4.783, 5.193, -4.606], [-1.594, 8.434, -4.605], [-4.787, 5.197, -4.588], [1.591, 8.435, -4.586], [0.0, 2.599, -3.682], [0.0, 0.642, -3.682], [-3.188, 2.599, -3.682], [3.188, 5.836, -3.682], [3.188, 2.599, -3.682], [-3.188, 5.836, -3.682], [0.0, 7.792, -3.682], [0.0, 5.836, -3.682], [3.188, 5.196, -1.841], [3.188, 3.239, -1.841], [0.0, 5.196, -1.841], [0.0, 3.239, -1.841], [0.0, 0.002, -1.841], [0.0, 8.433, -1.841], [-3.188, 5.196, -1.841], [-3.188, 3.239, -1.841], [1.594, 2.599, -0.92], [-4.783, 5.836, -0.92], [-1.594, 2.599, -0.92], [4.783, 5.836, -0.92], [-1.594, 7.792, -0.92], [-1.594, 5.836, -0.92], [1.594, 7.792, -0.92], [1.594, 5.836, -0.92], [4.783, 5.196, 0.92], [-1.594, 8.433, 0.92], [1.594, 5.196, 0.92], [1.594, 3.239, 0.92], [-4.783, 5.196, 0.92], [1.594, 8.433, 0.92], [-1.594, 5.196, 0.92], [-1.594, 3.239, 0.92], [3.188, 2.599, 1.841], [-3.188, 5.836, 1.841], [0.0, 2.599, 1.841], [0.0, 0.642, 1.841], [0.0, 7.792, 1.841], [0.0, 5.836, 1.841], [-3.188, 2.599, 1.841], [3.188, 5.836, 1.841], [0.0, 0.002, 3.682], [0.0, 8.433, 3.682], [3.188, 5.196, 3.682], [3.188, 3.239, 3.682], [-3.188, 5.196, 3.682], [-3.188, 3.239, 3.682], [0.0, 5.196, 3.682], [0.0, 3.239, 3.682], [-1.589, 7.791, 4.591], [-1.598, 5.837, 4.601], [1.594, 2.592, 4.589], [-4.783, 5.831, 4.617], [1.594, 7.804, 4.61], [1.594, 5.848, 4.579], [-1.6, 2.597, 4.591], [4.787, 5.837, 4.601], [1.594, 5.202, 6.401], [4.794, 5.195, 6.444], [-1.605, 5.195, 6.444], [-1.581, 8.437, 6.418], [-1.607, 3.244, 6.418], [-4.782, 5.202, 6.474], [1.595, 3.242, 6.421], [1.594, 8.446, 6.463], [3.18, 5.869, 7.304], [0.009, 5.869, 7.304], [-3.176, 7.779, 7.317], [-0.011, 2.585, 7.317], [3.195, 7.819, 7.375], [-0.006, 7.819, 7.375], [-3.184, 5.824, 7.408], [-0.004, 0.63, 7.408], [3.116, 5.225, 9.114], [3.297, 3.289, 9.084], [-0.108, 3.289, 9.083], [0.074, 5.225, 9.114], [-3.186, 3.236, 9.259], [-0.001, 8.429, 9.259], [-3.167, 5.208, 9.295], [-0.021, 10.402, 9.295], [-1.631, 7.802, 10.156], [-1.557, 2.608, 10.155], [-1.478, 5.83, 10.128], [4.668, 5.831, 10.129], [1.595, 7.828, 10.207], [-4.782, 5.747, 10.279], [1.595, 2.844, 10.407], [-0.683, 5.624, 12.238], [3.879, 5.624, 12.24], [-4.78, 5.496, 12.496], [-0.498, 2.572, 12.674], [-2.684, 7.766, 12.674], [1.597, 7.673, 12.718], [1.597, 3.777, 13.313], [-2.638, 3.45, 13.645], [-0.544, 8.643, 13.645], [1.598, 5.834, 14.787], [-2.652, 5.784, 14.831], [-0.528, 0.589, 14.833], [3.738, 6.784, 15.747], [1.598, 1.526, 15.803], [-0.542, 6.784, 15.748], [-0.481, 3.754, 15.628], [3.677, 3.754, 15.628], [1.598, 8.938, 15.69], [1.599, 3.033, 17.783], [-0.549, 8.235, 17.78], [-2.631, 3.04, 17.779], [-2.654, 6.08, 18.246], [1.598, 6.102, 18.177], [-0.526, 0.886, 18.246], [3.709, 3.963, 18.639], [1.599, 9.121, 18.655], [-0.512, 3.963, 18.637], [-4.778, 5.433, 20.662], [-0.55, 5.446, 20.66], [3.748, 5.446, 20.662]]}}], "notes_on_the_results": {"notes": ["the search could add or remove atoms at the chemical potentials given, as if from a reservoir, and the interface energy includes what that gained; had the two crystals been their only source, with pure elements left over, the same cells would give 1.18 J/m², or less if those elements reacted in turn"]}, "run_times": ["structure search with the learned potential PET-MAD (172 atoms): 735 s on 16 vCPUs (AMD EPYC).", "r²SCAN relaxation in our DFT code (172 atoms): 303 s on 16 vCPUs (AMD EPYC).", "r²SCAN single point in our DFT code (172 atoms): 1,307 s on 16 vCPUs (AMD EPYC)."]}